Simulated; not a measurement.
{"formula": "Mg2Sn", "space_group": "Fm-3m", "property": "the elastic constants, and the bulk, shear and Young's moduli", "method": {"name": "small strains, starting from the crystal as relaxed in optB88-vdW", "program": "VASP 6.6.1", "run_in": "optB88-vdW", "as_run": ["VASP strained the relaxed crystal, in optB88-vdW."], "in_general": "The cell is strained slightly along each independent direction, its atoms are relaxed, and the elastic constants are read from the stresses, in the ground state's own method and magnetic order. The moduli are Hill's means for a dense polycrystal at 0 K. They say how a perfect crystal gives at first, and nothing of when it yields or breaks. Our DFT code, VASP or ABINIT gives the forces and stresses, and our own scripts fit the constants to them. Outside our DFT code they also relax the atoms, and they correct VASP's stress for its cutoff."}, "notes": ["VASP strained the relaxed crystal, in optB88-vdW."], "structure": {"cell": {"a": 6.783}, "sites": [["Mg", "8c", 0.25, 0.25, 0.25], ["Sn", "4a", 0, 0, 0]], "relaxed_in": "optB88-vdW", "starting_structure": "a measured one from the Crystallography Open Database"}, "values": {"bulk_modulus_in_GPa": 42, "shear_modulus_in_GPa": 30, "Young's_modulus_in_GPa": 72}, "notes_on_the_results": {"notes": ["Elastic constants in GPa (atoms relaxed under strains of about 2%): C₁₁ = 75.0, C₁₂ = 25.0, C₄₄ = 33.2.", "A polycrystal, by Hill's mean: bulk modulus 41.7 GPa, shear modulus 29.6 GPa, Young's modulus 71.9 GPa, Poisson's ratio 0.21."]}, "run_times": {"this_calculation": ["The learned potential PET-OMat, finite-difference Hessian to precondition DFT's relaxation, 2 runs (3 atoms): 13 to 15 s each on 4 vCPUs (AMD EPYC).", "VASP, optB88-vdW relaxation in a fixed cell for the elastic constants, 2 runs (3 atoms, 16×16×16 k-mesh): 2.7 min (2 steps) and 5.9 min (3 steps) on 16 vCPUs (AMD EPYC).", "Together these used 2.3 vCPU-hours."]}}